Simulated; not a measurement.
{"film": "amorphous Ga–Zn oxide (Ga:Zn = 1:5)", "defect": "one H in an oxygen vacancy", "method": "Plane-wave PAW DFT in VASP 6.6.1, with the potentials In_d, Ga_d_GW, Zn, O and H, at 450 eV, in a periodic amorphous cell of about 72 metal atoms, made self-consistent at the one k-point (¼, ¼, ¼). Each run begins with a rough one in PBEsol, which in a charged cell gives a BRMIX warning, as it starts from neutral atoms. Every run is a single point at a structure that r²SCAN relaxed in our DFT code, in a cell that a learned potential had quenched. A defect's structure is a minimum from a search about one site. It needn't be the lowest there, nor its charge the stable one. The cell has one defect for about 100 O, and a uniform background cancels any charge. Its O are matched to the perfect film's by the least movement, which also names any vacant site, and a distance from the defect is from the nearest of that site and its H. r²SCAN and LAK are meta-GGAs, and HSE06 is a screened hybrid. A hyperfine coupling, as ESR or ENDOR sees it, is between the cell's one unpaired electron and a nucleus, with the atoms at rest, scalar relativity and no spin–orbit coupling. It has an isotropic (Fermi contact) part and a dipolar one, and its principal values include both. The core's polarisation is included for O, and left out for the metals. The nuclear g-factors are 5.586 for ¹H, −0.758 for ¹⁷O, 1.231 for ¹¹⁵In, 1.344 for ⁶⁹Ga and 0.350 for ⁶⁷Zn, from PySCF's table. An atom's spin is that within its own sphere, so the atoms' spins add up to less than one, and H's small sphere holds only about 37% of a neutral H atom's. The spread is the share of the atoms over which the spin lies, by the participation ratio of their spins' sizes. The pattern's standard deviation is that in field of all the ESR lines together, resolved splittings included, from the couplings of all the cell's In, Ga and H, taken as those isotopes, over all directions, at a g of 2 and in a much greater field. It isn't one line's width, and where one nucleus gives most of it, ESR may see separate lines. In, Ga and Zn count as bonded to O within 2.65, 2.35 and 2.5 Å, and to H within 2.45, 2.2 and 2.25, and H to O within 1.3.", "film's_making": "The film is modelled by 7 cubic, periodic and stoichiometric cells of 150 atoms, with no surface and no hydrogen of their own. A learned potential cooled each from a melt, at 30 K/ps from 1,900 to 700 K, at no pressure. Most compositions were cooled more slowly, but those like this one then tend to crystallise. 1 more of this film's cells was dropped for beginning to crystallise. r²SCAN relaxed the cells to zero pressure, though a cube keeps a shear stress of about 1 GPa, and aged them: it put a vacancy (neutral, and +2) or a proton at each O, or a hydride beside each metal atom, relaxed, undid that and relaxed again, and kept any form that was over 0.04 eV lower with no O–O or metal–metal bond. A wider search can still find lower ones. A sputtered or ALD film isn't made so, and its structure may differ.", "known_errors": "Such a form is almost never the stable one, and many sites have none. Of about 2,100, 99% lay over the mean of the two neighbouring charges in HSE06, and a neutral H atom by 1.7 to 3.2 eV. In eight small radicals in r²SCAN, each element's largest principal values were on average within 3% of those of PySCF with all electrons. In another, whose spin lies in a p orbital of O, r²SCAN's isotropic part there was 50% too large, and HSE06's 4%. At a Zn with spin in its d shell, the core's term that is left out can exceed the isotropic coupling. In six defects' cells in r²SCAN, four k-points moved the largest isotropic coupling by at most 3%, though in three the gap closed, so a larger cell, which wasn't tried, might not hold the electron so. LAK's and HSE06's values are at r²SCAN's structure, and would differ at their own. No second code has repeated a film.", "lab_check": "Against the largest principal values at ten nuclei, of interstitial Zn in ZnSe, H in CaF₂, muonium in MgO and the radicals ZnH, GaO and InO, HSE06's median miss was 5%, with eight within 30%, which passes our bars of 15% and three quarters. r²SCAN's was 5%, and LAK's 6%. But the only Ga and In among them, in GaO and InO, were 46 and 68% too small in HSE06, 30 and 44% in r²SCAN, and 10 and 12% in LAK. We found no measured coupling of a vacancy, or in a film.", "series": "Hyperfine couplings: single H atoms in oxygen vacancies in amorphous Ga–Zn oxide (Ga:Zn = 1:5)", "cell": {"name": "cell 5, site 81", "atoms_with_no_defect": "Ga12 Zn60 O78", "side_Å": 12.34, "film's_density_g/cm³": 5.27}, "charge": "0", "hydrogen_is": "H on metal", "metals_about_the_vacant_site_in_the_perfect_film": "GaZn2", "atoms_within_4_Å_of_the_defect_or_described_below,_by_their_numbers_in_this_cell,_xyz_in_Å": "the vacant site: 1.29 -0.49 0.02; H 149: 0.00 0.00 0.00; Ga 3: 1.86 0.80 0.73; Zn 48: 0.27 -0.85 -1.49; Zn 59: -1.45 -0.19 1.05; Zn 30: 2.39 -1.98 0.36; O 143: 0.99 2.35 0.11; O 100: -1.21 -2.08 -0.98; O 145: -1.19 1.41 2.08; O 133: -0.98 -1.77 2.06; O 103: 3.34 -1.30 1.91; O 138: 0.40 0.66 -2.81; O 148: 0.96 -3.39 0.45; Zn 29: 0.32 2.33 -1.80; O 87: 1.60 1.02 2.58; O 131: 1.26 -2.28 -2.37; O 144: 3.71 1.25 0.61; Ga 10: -0.80 -2.88 0.63; Zn 16: -0.86 2.89 0.75; O 98: -3.15 -0.18 0.15; O 73: -1.48 2.67 -1.10; O 140: 3.68 -2.77 -0.81; Zn 38: -2.95 -1.43 -1.38; Zn 26: -3.12 1.55 -0.97; Ga 5: 0.02 1.34 3.46; Zn 66: 4.86 -0.32 1.11; Zn 34: 2.89 -0.11 3.48; Zn 35: 3.18 -2.36 -2.77; Zn 45: 1.06 -4.01 -1.55; Zn 32: -1.30 0.18 -3.69; O 74: -2.97 0.24 -2.61; O 99: 3.55 1.10 -2.82", "about_this_form": ["In r²SCAN this form's highest filled level lies over the conduction edge or within 0.3 eV of it, so in a larger cell the band may take its electrons."], "electrons": "one more than O²⁻, OH⁻, H⁻ and H₂ need", "spin's_spread": {"r²SCAN": 0.059, "LAK": 0.056, "HSE06": 0.049}, "atom_with_the_most_spin_in_its_sphere": {"r²SCAN": "Ga 3", "LAK": "Ga 3", "HSE06": "Ga 3"}, "nuclei,_which_are_any_H_and_the_atoms_with_the_most_spin_or_contact_density": [{"nucleus": "¹H of atom 149", "neighbours_(and_how_many_O_each_metal_has)": "Zn at 1.74 Å (3 O), Zn at 1.80 Å (3 O), Ga at 2.15 Å (3 O); nearest O at 2.55 and 2.60 Å", "spin_in_s,_p_and_d": {"r²SCAN": "0.054 0.002 0.000", "LAK": "0.052 0.002 0.000", "HSE06": "0.053 0.002 0.000"}, "isotropic_coupling_MHz": {"r²SCAN": 215, "LAK": 205, "HSE06": 204}, "principal_values_MHz": {"r²SCAN": [210, 212, 224], "LAK": [200, 201, 214], "HSE06": [199, 200, 214]}}, {"nucleus": "⁶⁹Ga of atom 3", "neighbours": "O at 1.88, 1.88 and 1.91 Å; H at 2.15 Å; nearest metal Zn at 2.86 Å", "from_the_defect_Å": 1.57, "in_the_perfect_film": "O at 1.79, 1.85, 1.86 and 1.88 Å; nearest metal Zn at 3.00 Å", "moved_from_there_Å": 0.23, "spin_in_s,_p_and_d": {"r²SCAN": "0.089 0.074 0.005", "LAK": "0.093 0.077 0.004", "HSE06": "0.095 0.080 0.007"}, "isotropic_coupling_MHz": {"r²SCAN": 1742, "LAK": 1828, "HSE06": 1834}, "principal_values_MHz": {"r²SCAN": [1692, 1695, 1837], "LAK": [1772, 1777, 1935], "HSE06": [1781, 1784, 1937]}}, {"nucleus": "⁶⁷Zn of atom 30", "neighbours": "O at 1.90, 1.94 and 2.01 Å; nearest metal Ga at 2.86 Å", "from_the_defect_Å": 1.89, "in_the_perfect_film": "O at 1.91, 1.93, 1.97 and 2.04 Å; nearest metal Zn at 3.02 Å", "moved_from_there_Å": 0.07, "spin_in_s,_p_and_d": {"r²SCAN": "0.027 0.033 0.011", "LAK": "0.027 0.035 0.010", "HSE06": "0.029 0.035 0.010"}, "isotropic_coupling_MHz": {"r²SCAN": 122, "LAK": 116, "HSE06": 126}, "principal_values_MHz": {"r²SCAN": [113, 116, 136], "LAK": [107, 109, 131], "HSE06": [118, 120, 141]}}, {"nucleus": "¹⁷O of atom 144", "neighbours_(and_how_many_O_each_metal_has)": "Ga at 1.91 Å (3 O), Zn at 2.01 Å (4 O), Zn at 2.09 Å (4 O), Zn at 2.11 Å (4 O)", "from_the_defect_Å": 3.04, "in_the_perfect_film": "Ga at 1.88 Å (4 O), Zn at 2.03 Å (4 O), Zn at 2.08 Å (4 O), Zn at 2.12 Å (4 O)", "moved_from_there_Å": 0.05, "spin_in_s,_p_and_d": {"r²SCAN": "0.006 0.055 0.000", "LAK": "0.006 0.059 0.000", "HSE06": "0.006 0.055 0.000"}, "isotropic_coupling_MHz": {"r²SCAN": -54.1, "LAK": -54.7, "HSE06": -53.4}, "principal_values_MHz": {"r²SCAN": [-42.9, -43.3, -76.1], "LAK": [-43.6, -44.0, -76.5], "HSE06": [-41.8, -42.3, -76.1]}}, {"nucleus": "¹⁷O of atom 103", "neighbours_(and_how_many_O_each_metal_has)": "Zn at 1.94 Å (3 O), Zn at 1.95 Å (4 O), Zn at 1.98 Å (4 O), Zn at 2.02 Å (4 O)", "from_the_defect_Å": 2.9, "in_the_perfect_film": "Zn at 1.94 Å (4 O), Zn at 1.95 Å (4 O), Zn at 1.97 Å (4 O), Zn at 2.01 Å (4 O)", "moved_from_there_Å": 0.04, "spin_in_s,_p_and_d": {"r²SCAN": "0.006 0.054 0.000", "LAK": "0.006 0.057 0.000", "HSE06": "0.007 0.053 0.000"}, "isotropic_coupling_MHz": {"r²SCAN": -55.9, "LAK": -58.4, "HSE06": -55.7}, "principal_values_MHz": {"r²SCAN": [-45.0, -45.2, -77.7], "LAK": [-47.8, -47.9, -79.5], "HSE06": [-44.8, -45.0, -77.3]}}, {"nucleus": "⁶⁷Zn of atom 59", "neighbours": "O at 1.92, 1.92 and 1.94 Å; H at 1.80 Å; nearest metal Ga at 2.80 Å", "from_the_defect_Å": 1.8, "in_the_perfect_film": "O at 1.91, 1.91, 1.91 and 2.40 Å; nearest metal Ga at 2.73 Å", "moved_from_there_Å": 0.22, "spin_in_s,_p_and_d": {"r²SCAN": "0.011 0.020 0.010", "LAK": "0.010 0.020 0.009", "HSE06": "0.011 0.020 0.008"}, "isotropic_coupling_MHz": {"r²SCAN": 46.4, "LAK": 44.2, "HSE06": 46.9}, "principal_values_MHz": {"r²SCAN": [41.3, 42.0, 55.9], "LAK": [39.2, 39.8, 53.6], "HSE06": [42.2, 42.7, 56.0]}}, {"nucleus": "⁶⁷Zn of atom 48", "neighbours": "O at 1.95, 1.99 and 2.01 Å; H at 1.74 Å; nearest metal Zn at 2.89 Å", "from_the_defect_Å": 1.74, "in_the_perfect_film": "O at 1.92, 1.95, 1.98 and 2.01 Å; nearest metal Zn at 2.86 Å", "moved_from_there_Å": 0.19, "spin_in_s,_p_and_d": {"r²SCAN": "-0.004 0.001 0.020", "LAK": "-0.005 -0.001 0.020", "HSE06": "-0.004 0.002 0.017"}, "isotropic_coupling_MHz": {"r²SCAN": -19.1, "LAK": -21.4, "HSE06": -18.1}, "principal_values_MHz": {"r²SCAN": [-14.0, -20.2, -23.2], "LAK": [-16.3, -22.5, -25.5], "HSE06": [-13.3, -19.2, -22.0]}}], "ESR_pattern's_standard_deviation_mT": {"whole": {"r²SCAN": 69.7, "LAK": 73.2, "HSE06": 73.4}, "without_the_nucleus_that_adds_most": {"r²SCAN": 3.9, "LAK": 3.7, "HSE06": 3.7}}, "run_times": ["r²SCAN single point with spin, and hyperfine couplings, in VASP (150 atoms): 1,177 s on 16 vCPUs (AMD EPYC).", "LAK single point with spin, and hyperfine couplings, in VASP (150 atoms): 1,076 s on 16 vCPUs (Intel Xeon).", "HSE06 single point with spin, and hyperfine couplings, in VASP (150 atoms): 2,763 s on 32 vCPUs (Intel Xeon)."]}